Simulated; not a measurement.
{"formula": "Cu3CoF8", "space_group": "P1", "property": "magnetic ground state among collinear orders", "method": {"name": "r²SCAN+U (U = 2.3 eV on Co)", "program": "dft", "known_error": "On oxides and halides with a U in our tests, it told rightly whether a magnet has a net moment or is an antiferromagnet in 158 of 184, missed measured ordered moments by 0.3 μB on average, and gave an order to 10 of 11 that really have none. Its competing phases and elements may have used one too. Put on one zero, their energies agreed within 0.13 meV per atom in nine of ten, but about one magnetic run in fifty ended in another state."}, "notes": ["The moments are spins alone, and a site's is that within a sphere whose radius is about 0.4 of its atom's shortest bond.", "A label such as Cu1 counts that element's sites, in the structure's order.", "With a U, an order of the d orbitals can distort a crystal far more than it really does."], "caution": "Some of these results are doubtful; see the notes after them.", "structure": {"cell": {"a": 3.916, "b": 6.518, "c": 6.606, "alpha": 71.36, "beta": 89.51, "gamma": 78.87}, "sites": [["Cu", "1a", 0, 0, 0], ["Cu", "1a", 0.061, 0.8112, 0.5921], ["Cu", "1a", 0.3769, 0.4096, 0.0059], ["Co", "1a", 0.4433, 0.2155, 0.5973], ["F", "1a", 0.0574, 0.8351, 0.31], ["F", "1a", 0.0843, 0.746, 0.9046], ["F", "1a", 0.3471, 0.4775, 0.7064], ["F", "1a", 0.3845, 0.3713, 0.2899], ["F", "1a", 0.4858, 0.0516, 0.9376], ["F", "1a", 0.5456, 0.8961, 0.5792], ["F", "1a", 0.9001, 0.2917, 0.0245], ["F", "1a", 0.9556, 0.1669, 0.6333]], "relaxed_in": "r²SCAN+U (U = 2.3 eV on Co)", "starting_structure": "a calculated one from the Alexandria database"}, "values": {"magnetic_order": "antiferromagnetic", "kind_of_order_is_decided_in_this_method": true, "net_moment_μB_per_formula_unit": 0.0, "site_moments_μB": {"Cu1": [0.78, -0.78], "Cu2": [0.71, -0.71], "Cu3": [0.73, -0.73], "Co": [2.59, -2.59], "F1": [0.08, -0.08], "F2": [0.03, -0.03], "F3": [0.07, -0.07], "F4": [0.03, -0.03], "F7": [0.08, -0.08]}, "list_of_orders": [{"order": "the ground state's order (spins opposed in all of the Cu2–Cu3 pairs at 3.17 Å, none of the Co–Cu1 pairs at 3.22 Å, all of the Co–Cu2 pairs at 3.24 Å, all of the Co–Cu1 pairs at 3.26 Å, all of the Co–Cu3 pairs at 3.65 Å, all of the Co–Cu2 pairs at 3.86 Å and all of the Cu1–Cu1 pairs at 3.92 Å)", "energy_meV_per_magnetic_atom": -12.5}, {"order": "spins opposed in all of the Cu2–Cu3 pairs at 3.17 Å, none of the Co–Cu1 pairs at 3.22 Å, none of the Co–Cu2 pairs at 3.24 Å, all of the Co–Cu1 pairs at 3.26 Å, all of the Co–Cu3 pairs at 3.65 Å, all of the Co–Cu2 pairs at 3.86 Å and all of the Cu1–Cu1 pairs at 3.92 Å", "energy_meV_per_magnetic_atom": -11.5}, {"order": "spins opposed in none of the Cu2–Cu3 pairs at 3.17 Å, none of the Co–Cu1 pairs at 3.22 Å, all of the Co–Cu2 pairs at 3.24 Å, all of the Co–Cu1 pairs at 3.26 Å, all of the Co–Cu3 pairs at 3.65 Å, all of the Co–Cu2 pairs at 3.86 Å and all of the Cu1–Cu1 pairs at 3.92 Å", "energy_meV_per_magnetic_atom": -11.0}, {"order": "Co opposed to Cu (spins opposed in none of the Cu2–Cu3 pairs at 3.17 Å, all of the Co–Cu1 pairs at 3.22 Å, all of the Co–Cu2 pairs at 3.24 Å, all of the Co–Cu1 pairs at 3.26 Å, all of the Co–Cu3 pairs at 3.65 Å, all of the Co–Cu2 pairs at 3.86 Å and none of the Cu1–Cu1 pairs at 3.92 Å)", "energy_meV_per_magnetic_atom": -4.1}, {"order": "parallel spins", "energy_meV_per_magnetic_atom": 0}]}, "ground_state": {"method": "r²SCAN+U", "program": "dft", "energy_above_hull_meV_per_atom": 90}, "notes_on_the_results": {"notes": ["By their coarse meshes of k-points, the list's energies can be several meV off.", "The crystal's relaxation began in space group Cm with 12 atoms in the primitive cell, and didn't keep that symmetry.", "Spins are opposed in all of the Cu2–Cu3 pairs at 3.18 Å and in none of the Co–Cu1 pairs at 3.21 Å. The pairs that F bridges at over 140° are Co–F–Cu at 3.70 Å (158°), all opposed; Cu–F–Cu at 3.70 Å (154°) and 3.92 Å (150 to 155°), 2/3 opposed; and Co–F–Co at 3.92 Å (161°), all opposed.", "This is the lowest state found from 21 collinear starts. The list's distances and energies, per Cu or Co atom, are from rougher runs with fewer k-points, on the structure relaxed from parallel spins. With the two compared states relaxed and with the full k-points, this state lies 15.3 meV per Cu or Co atom below parallel spins. The list leaves out further states, from −10.8 up.", "The electrons with a U may settle in several states, and this is the lowest that a search found in this cell. The orbitals with a U have less symmetry than the starting structure, and the atoms were free to follow.", "The crystal has moments on Cu, which has no U, and in our tests on such compounds the gap in r²SCAN+U was typically a third of HSE06's."]}}